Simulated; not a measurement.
{"formula": "Sc6PdP2S3", "space_group": "C2/m", "property": "optical response and colour of a metal", "method": {"name": "r²SCAN", "program": "dft", "known_error": "In our tests on 21 metals, its reflectance near 633 nm missed the measured one by 4 percentage points in the median, but by 19 to 28 in copper, TiN and AuAl₂, and in an earlier test by 38 in VN."}, "notes": ["The spectrum is that of independent particles, without local fields or spin–orbit coupling. The free electrons' damping isn't calculated, but taken as 0.1 eV. The transitions between bands are smeared by 0.1 eV, and their lifetimes, which would smooth peaks and dips, are left out.", "A reflectance is a flat surface's at normal incidence, and the colour is that of its mirror reflection in daylight. They and ε are means over polarisations. The film is free-standing and has that mean ε, and the sunlight is AM1.5G. The sphere is far smaller than the wavelength, and a value for a range is a mean over photon energy.", "The lowest plasmon is taken as the first energy at which ε₁ rises through zero with an ε₂ under 2, or under 5 if that zero is sharp. The strongest peak of energy loss can lie far higher. Over 8 eV ε₁ often grazes zero, so the plasmon can be many eV wide, and another zero could have counted. Its energy hasn't been tested against measurement."], "structure": {"cell": {"a": 16.334, "b": 3.709, "c": 7.538, "beta": 104.04}, "sites": [["Sc", "4i", 0.1702, 0, 0.5773], ["Sc", "4i", 0.1705, 0, 0.0902], ["Sc", "4i", 0.4996, 0, 0.7431], ["Pd", "2a", 0, 0, 0], ["P", "4i", 0.3347, 0, 0.6691], ["S", "2c", 0, 0, 0.5], ["S", "4i", 0.333, 0, 0.1681]], "relaxed_in": "r²SCAN", "starting_structure": "a calculated one from the Alexandria database"}, "values": {"unscreened_plasma_energy_of_free_electrons_eV": 2.72, "least_unscreened_plasma_energy_over_polarisations_eV": 2.12, "polarisation_of_plasmon_and_onset": "in the direction in which the crystal conducts best", "lowest_plasmon_eV": 17.63, "interband_onset_eV": null, "reflectance_percent": {"450 nm": 33, "550 nm": 31, "633 nm": 33, "650 nm": 35}, "permittivity_at_633_nm": {"ε1": 1.1, "ε2": 6.8}, "interband_ε2": {"0.5 eV": 51, "0.75 eV": 32, "1 eV": 25, "1.25 eV": 18, "1.5 eV": 11, "2 eV": 6.7, "3 eV": 7.4, "5 eV": 8.6}, "colour_CIELAB": {"L*": 63, "a*": 2, "b*": -2, "C*": 3}, "sunlight_absorbed_by_an_opaque_piece_percent": 53, "daylight_through_a_10_nm_film_percent": 51, "width_of_hyperbolic_range_eV": 0.0, "absorption_of_a_small_sphere_in_water_um2_per_um3": {"400 to 700 nm": 20, "700 to 1350 nm": 11}, "mean_interband_ε2_from_800_to_2500_nm": 26}, "ground_state": {"method": "r²SCAN", "program": "dft", "energy_above_hull_meV_per_atom": 75, "magnetic_order": "none"}, "notes_on_the_results": {"notes": ["The free electrons' plasma energy is 2.72 eV (3.3 along b, 2.6 at 4° from c and 2.1 nearly perpendicular to the bc plane). The plasmon is given for light polarised in the direction in which the crystal conducts best. That polarisation's ε₁ first rises through zero at 1.74 eV, but with an ε₂ of 6.8 that is too damped to count as a plasmon. The lowest zero that is sharp, or has little loss, is the plasmon at 17.63 eV.", "Up to 8 eV, the mean ε₂ of the transitions between bands has a local peak of 8.7 at 4.7 eV. For light polarised in the direction in which the crystal conducts best, the ε₂ of the transitions between bands is already over 1 at 0.3 eV, the lowest energy that is looked at, so no onset is given. A clear window, in which it stays under 1 just above the plasmon, is looked for only where the plasmon lies under 5 eV.", "At 633 nm, by axis, ε is −1.2 + 7.5i nearly perpendicular to the bc plane, 1.6 + 5.8i at 7° from c and 3.0 + 7.2i along b. Depending on the polarisation, the reflectance runs from 28 to 41%, a contrast of 13 points.", "Between 0.5 and 5 eV, a small sphere of it in water absorbs with its most prominent peak at 1.84 eV, where its cross-section for each volume is 21 μm² per μm³ and ε is −0.37 + 6.1i for the polarisation that absorbs most. By 5 eV that cross-section has risen further, to 44. The sphere's plasmon needs ε₁ near −3.5 and a small ε₂.", "From 0.3 eV, the lowest energy that is looked at, to 1.05 eV, ε₁ is negative for one polarisation and positive for another, and that is the widest of several such stretches. But to count as hyperbolic it has to be larger in size than ε₂ in both, and no such range is 0.05 eV wide. Within that stretch it comes nearest at 0.46 eV, where ε is −42 + 61i along b and 16 + 53i perpendicular to the bc plane."]}, "run_times": {"this_property": ["r²SCAN single point with independent-particle optics (12 atoms, 288 k-points, 157 bands, k·p interpolation between the k-points): 56 s on 16 vCPUs (AMD EPYC)."]}}